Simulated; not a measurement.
{"formula": "C10H12MnN2O6", "space_group": "C2/c", "property": "refractive index and optical absorption", "method": {"name": "r²SCAN+rVV10 by independent particles, moved to HSE06's gap, without excitons, local fields, phonons or spin–orbit coupling", "program": "dft", "known_error": "We have no test on magnets, and in our tests on 54 other crystals with direct gaps over 1.2 eV, it missed the refractive index measured below the gap by 3% on average."}, "notes": ["In a magnet one shift for all transitions is crude, and those within an ion's own shell, which colour many such crystals, are missing. Local fields would lower the index and the absorption most for light polarised perpendicular to its chains.", "The onsets share the error of HSE06's gap. We have no test on such salts of divalent manganese, and in our tests on ten ionic halides without moments, to which it gave 4 to 6 eV, HSE06 was 1.1 to 2.6 eV narrower than the measured band gap.", "The remaining notes are on the crystal's structure and ground state.", "Without a U, the gap in r²SCAN+rVV10 of a compound with moments on an open d shell can be several times too narrow.", "r²SCAN+rVV10 can choose the wrong magnetic order, or give one to a crystal that really has none."], "structure": {"cell": {"a": 12.661, "b": 9.794, "c": 8.248, "beta": 91.51}, "sites": [["N", "8f", 0.1247, 0.1904, 0.385], ["H", "8f", 0.0753, 0.387, 0.1339], ["H", "8f", 0.0891, 0.51, 0.386], ["H", "8f", 0.112, 0.0964, 0.4342], ["H", "8f", 0.213, 0.4131, 0.133], ["H", "8f", 0.2216, 0.4592, 0.4174], ["H", "8f", 0.2509, 0.1912, 0.2244], ["Mn", "4e", 0, 0.8488, 0.25], ["C", "8f", 0.116, 0.1243, 0.0938], ["C", "8f", 0.1139, 0.3034, 0.4739], ["C", "8f", 0.1439, 0.4251, 0.373], ["C", "8f", 0.1493, 0.3688, 0.201], ["C", "8f", 0.166, 0.215, 0.2243], ["O", "8f", 0.0856, 0.3071, 0.6175], ["O", "8f", 0.0906, 0.0043, 0.1334], ["O", "8f", 0.1108, 0.1712, 0.9523]], "relaxed_in": "r²SCAN+rVV10", "starting_structure": "a measured one from the Crystallography Open Database"}, "values": {"refractive_index_at_long_wavelengths": 1.67, "electronic_permittivity": 2.78, "refractive_index_at_589_nm": 1.69, "refractive_index_at_589_nm_by_polarisation": {"nearly perpendicular to the bc plane": 1.58, "along b": 1.71, "at 10° from c": 1.77}, "birefringence_at_long_wavelengths": 0.178, "birefringence_at_589_nm": 0.188, "abbe_number": 56, "onset_of_direct_absorption_at_1_per_μm_eV": 5.08, "onset_above_band_gap_eV": 0.08, "onset_of_direct_absorption_at_10_per_μm_eV": 6.73, "direct_absorption_at_589_nm_per_μm": 0, "efficiency_of_an_ideal_solar_cell_0.5_μm_thick_by_direct_absorption_percent": 0.0}, "ground_state": {"method": "r²SCAN+rVV10", "program": "dft", "energy_above_hull_meV_per_atom": 132, "magnetic_order": "antiferromagnetic"}, "notes_on_the_results": {"notes": ["Every transition is moved up by 1.83 eV, which makes the least direct gap 5.00 eV, as in HSE06. That is also its band gap.", "The transition across r²SCAN+rVV10's least direct gap, at Γ, is forbidden or nearly so: its Kane energy 2|p|²/m is under 0.01 eV. No transition at that point up to 3.0 eV higher has a mean Kane energy of 1 eV.", "Some polarisation reaches 1 per μm at 5.05 eV, and at 5.58 eV all of them do, a spread of 0.54 eV. The first polarisation lies at 21° from c and the last at 12° from a, 59° apart. In between, the strongest absorption falls back to 0.32 per μm, at 5.38 eV.", "Up to 12 eV, the mean ε₂, smoothed, has 5 peaks, of which the lowest in energy and the most prominent are 0.38 at 5.7 eV, 1.9 at 8.1 eV, 1.5 at 9.6 eV and 2.2 at 11.2 eV.", "The remaining notes are on the crystal's structure and ground state.", "Its volume ends 6% smaller than in the measured structure from which it began. The calculation leaves out thermal and zero-point expansion."]}, "run_times": {"this_property": ["HSE06 single point with band energies (62 atoms, 12 k-points, bands at 3 k-points, spin-polarised): 2.0 min on 16 vCPUs (AMD EPYC).", "r²SCAN+rVV10 single point with independent-particle optics, 2 runs (62 atoms, 90 k-points, spin-polarised): 2.6 min (1 k-point for the optics, 93 empty bands) and 43 min (145 empty bands) on 16 vCPUs (AMD EPYC).", "Together these used 13 vCPU-hours."]}}